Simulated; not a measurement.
{"formula": "Sr2Pd5Zn4", "space_group": "Fmmm", "property": "orbital make-up of the electronic states", "method": {"name": "r²SCAN, with Löwdin's projections of the states", "program": "our DFT code", "known_error": "In our tests on 61 crystals, our DFT code and VASP agreed within 0.05 eV on a centre and 1 point on a share nine times in ten, but another choice of orbitals often changes a share by 10 to 60% of itself, and typically moves a centre by 0.1 eV, or by 0.3 for an early metal's d and 0.7 for a metal's p."}, "notes": ["Our DFT code projects the states on free atoms' orbitals, made orthogonal by Löwdin's method, and our own script averages over energy, so counts and shares are approximate.", "A shell's centre is the mean energy of the middle 80% of its filled states, over all its element's atoms, and its marks are the means around their 10% and 90% points. Its count includes its share of the bonds, so a formally empty shell has one too.", "In our tests against measurement (in arXiv:1505.05245 and arXiv:2007.11150), r²SCAN put the d states of Zn and Cd 1.6 to 3.2 eV too high.", "Energies are from the Fermi level, and states are counted down to −12 eV, or −17 for Zn 3d. A shell may have gaps between its marks, so its centre is a mean and needn't be a level. Weight in a distant band can pull a mark far out, and the centre too.", "Densities of states are of both spins, and are converged to about 5%, except beside narrow peaks and in dips. Those at the Fermi level are averaged over about 0.1 eV, so beside a steep edge they take in its tail.", "The empty d shell of Sr is projected on for the shares, and not for the counts.", "The d shell of Sr is wide enough to take in part of the neighbours' states, so its weight at the Fermi level can be too high."], "caution": "Some of these results are doubtful; see the notes after them.", "structure": {"cell": {"a": 5.759, "b": 9.778, "c": 15.22}, "sites": [["Sr", "8i", 0, 0, 0.3673], ["Pd", "4a", 0, 0, 0], ["Pd", "8e", 0.25, 0.25, 0], ["Pd", "8f", 0.25, 0.25, 0.25], ["Zn", "16m", 0, 0.1611, 0.1283]], "relaxed_in": "r²SCAN", "starting_structure": "a calculated one from the Alexandria database"}, "values": {"filled_shells": {"Pd 4d": {"electrons_per_atom": 9.6, "centre_eV": -2.94, "lower_mark_eV": -4.6, "upper_mark_eV": -1.8}, "Zn 3d": {"electrons_per_atom": 10.0, "centre_eV": -7.31, "lower_mark_eV": -7.5, "upper_mark_eV": -6.9}}, "states_at_the_fermi_level_per_eV_per_atom": 0.35, "mean_states_per_eV_per_atom_in_ranges_from_the_fermi_level": {"−1.5 to 0 eV": 0.31, "−0.3 to 0 eV": 0.32, "0 to 0.3 eV": 0.36, "0 to 1.5 eV": 0.38}, "shares_at_the_fermi_level_percent": {"Sr 4d": 23, "Pd 4d": 18, "Zn 3d": 1, "the rest": 58}, "states_at_the_fermi_level_per_eV_per_atom_of_its_element": {"Sr 4d": 0.46, "Pd 4d": 0.14, "Zn 3d": 0.008}}, "ground_state": {"method": "r²SCAN", "program": "our DFT code", "energy_above_hull_meV_per_atom": 34, "magnetic_order": "none"}, "notes_on_the_results": {"notes": ["Within 1.5 eV of the Fermi level the density of states, per eV and atom and averaged over about 0.1 eV, is highest (0.50) at +1.00 eV. Within 1.5 eV of the Fermi level it is lowest (0.24) at −0.40 eV.", "The rest of the states lies in shells that aren't named, such as most elements' outer s, or in no orbital, as between the atoms. At the Fermi level it is so large that the named shells are a poor description. Most metals' empty p shells aren't projected on, so their neighbours' counts and shares take in part of that weight."]}, "run_times": {"this_property": ["Our DFT code, r²SCAN single point with density of states, 2 runs (11 atoms, 8×8×8 k-mesh, 14×14×14 k-mesh for the density of states): 51 to 71 s each on 16 vCPUs (AMD EPYC).", "Of these, the runs added for the analysis of the shells (methods run: r²SCAN) used 19 vCPU-minutes.", "Of these, the runs added for the analysis of the Fermi level (methods run: r²SCAN) used 14 vCPU-minutes.", "A calculation may also rest on runs that weren't added for it."]}}